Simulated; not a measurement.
{"formula": "RbPaNpO6", "space_group": "Imma", "property": "band gap", "method": {"name": "HSE06, without phonons or spin–orbit coupling", "program": "dft", "known_error": "We have no test on such magnets, and in our tests on four magnetic dioxides of actinides HSE06 missed the measured gap by 0.3 eV on average."}, "notes": ["Whether the gap is direct is judged in the zone of the magnetic cell, which is twice as large as the crystal's primitive cell and folds its bands.", "Spin–orbit coupling, which is left out, splits a partly filled f shell, and may change this gap markedly.", "The remaining notes are on the crystal's structure and ground state.", "Few compounds of Pa have been made, so a missing competing phase is likelier than usual.", "A partly filled 5f shell has several states in r²SCAN, and a calculation can end in one that is up to 0.1 eV per atom above the lowest, with another gap and another ranking of the magnetic orders.", "The ground state's moments on neptunium are the spins alone, without the orbital moments that spin–orbit coupling brings. The real moments on neptunium, and their order, may be quite different, or they may vanish.", "r²SCAN puts the filled 5f levels of neptunium too high and the empty ones too low, so the real gap may be much wider than r²SCAN's, as it was by 1.5 to 2 eV in our tests of three dioxides.", "r²SCAN can choose the wrong magnetic order, or give one to a crystal that really has none."], "caution": "The crystal's structure or ground state is in some doubt; see the notes after the results.", "structure": {"cell": {"a": 7.915, "b": 7.938, "c": 11.164}, "sites": [["Rb", "4e", 0, 0.25, 0.6219], ["Pa", "4c", 0.25, 0.25, 0.25], ["Np", "4a", 0, 0, 0], ["O", "4e", 0, 0.25, 0.3223], ["O", "4e", 0, 0.25, 0.9412], ["O", "16j", 0.184, 0.051, 0.123]], "relaxed_in": "r²SCAN", "starting_structure": "a calculated one from the Alexandria database"}, "values": {"band_gap_eV": 3.77, "gap_type": "indirect, but nearly direct", "least_direct_gap_eV": 3.78, "band_gap_with_spin_orbit_eV": null}, "ground_state": {"method": "r²SCAN", "program": "dft", "energy_above_hull_meV_per_atom": 63, "band_gap_eV": 1.99, "band_gap_with_spin_orbit_eV": 1.64, "magnetic_order": "antiferromagnetic"}, "notes_on_the_results": {"notes": ["HSE06 with spin–orbit coupling isn't set up here for magnets. The change that the coupling makes in r²SCAN would leave a gap of 3.42 eV, but what it does to this partly filled shell there needn't hold in HSE06.", "The remaining notes are on the crystal's structure and ground state.", "The ground state's band edges weren't searched for again with spin–orbit coupling, so its gap with that may be too wide."]}, "run_times": {"this_property": ["HSE06 single point with band energies, 2 runs (36 atoms, 18 k-points, bands at 7 k-points, spin-polarised): 10 to 15 min each on 32 vCPUs (Intel Xeon).", "PBEsol+U single point, 2 runs (36 atoms, 4 k-points, spin-polarised): 56 to 84 s each on 4 vCPUs (Intel Xeon).", "PBEsol+U search for the lowest filling of the orbitals (36 atoms, 4 k-points, spin-polarised, light settings): 3.6 min on 4 vCPUs (Intel Xeon).", "Together these used 14 vCPU-hours."]}}